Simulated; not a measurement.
{"formula": "C16H12BrNO3", "space_group": "P-1", "property": "refractive index and optical absorption", "method": {"name": "r²SCAN+rVV10 by independent particles, moved to HSE06's gap, without excitons, local fields, phonons or spin–orbit coupling", "program": "dft", "known_error": "In our tests on three crystals of molecules or rare-gas atoms the refractive index was 6 to 9% too high, partly because their relaxed cells are denser than the measured ones."}, "notes": ["Local fields, which are strong in a molecule or a molecular ion, would lower the index most along its bonds, and can halve the birefringence, though they hardly changed a carbonate's.", "The onsets rest on HSE06's gap, which is too narrow in such crystals, and leave out excitons, which lower a real edge and so take back much of that error, or reverse it. In our two tests, that gap lay 0.3 and 0.4 eV above the measured edge of absorption.", "Coordinates of k are in the reciprocal axes of the conventional cell.", "The remaining notes are on the crystal's structure and ground state.", "In a crystal of molecules, the gap in r²SCAN+rVV10 was typically 35 to 45% narrower than by G₀W₀ in our tests."], "structure": {"cell": {"a": 6.955, "b": 7.633, "c": 13.038, "alpha": 99.51, "beta": 101.24, "gamma": 96.59}, "sites": [["C", "2i", 0.0172, 0.1052, 0.3265], ["C", "2i", 0.0412, 0.77, 0.0203], ["C", "2i", 0.072, 0.9554, 0.3669], ["C", "2i", 0.0702, 0.6819, 0.924], ["C", "2i", 0.078, 0.1649, 0.6171], ["C", "2i", 0.0928, 0.4127, 0.1513], ["C", "2i", 0.1455, 0.2354, 0.9558], ["C", "2i", 0.179, 0.8653, 0.6937], ["C", "2i", 0.2376, 0.4012, 0.5672], ["C", "2i", 0.276, 0.1379, 0.6366], ["C", "2i", 0.2838, 0.4173, 0.1315], ["C", "2i", 0.3075, 0.329, 0.0327], ["C", "2i", 0.3272, 0.9862, 0.673], ["C", "2i", 0.3969, 0.285, 0.602], ["C", "2i", 0.4229, 0.6079, 0.317], ["C", "2i", 0.4602, 0.51, 0.2142], ["H", "2i", 0.069, 0.6376, 0.4578], ["H", "2i", 0.0671, 0.4828, 0.2256], ["H", "2i", 0.1317, 0.2012, 0.3122], ["H", "2i", 0.164, 0.1679, 0.8792], ["H", "2i", 0.2169, 0.6836, 0.9076], ["H", "2i", 0.2265, 0.9396, 0.3891], ["H", "2i", 0.2171, 0.7462, 0.7231], ["H", "2i", 0.3151, 0.6986, 0.3], ["H", "2i", 0.3529, 0.5083, 0.3556], ["H", "2i", 0.4548, 0.3339, 0.0165], ["H", "2i", 0.4785, 0.9584, 0.6824], ["H", "2i", 0.46, 0.6929, 0.5115], ["O", "2i", 0.2676, 0.5372, 0.5292], ["O", "2i", 0.3706, 0.4965, 0.7982], ["O", "2i", 0.4594, 0.2103, 0.5088], ["N", "2i", 0.0607, 0.3228, 0.5764], ["Br", "2i", 0.2689, 0.8975, 0.1211]], "relaxed_in": "r²SCAN+rVV10", "starting_structure": "a measured one from the Crystallography Open Database"}, "values": {"refractive_index_at_long_wavelengths": 1.81, "electronic_permittivity": 3.29, "refractive_index_at_589_nm": 1.87, "refractive_index_at_589_nm_by_polarisation": {"at 46° from c": 1.77, "at 39° from b": 1.8, "at 29° from a": 2.04}, "birefringence_at_long_wavelengths": 0.232, "birefringence_at_589_nm": 0.271, "abbe_number": 18, "onset_of_direct_absorption_at_1_per_μm_eV": 3.49, "onset_above_band_gap_eV": 0.05, "onset_of_direct_absorption_at_10_per_μm_eV": 4.18, "direct_absorption_at_589_nm_per_μm": 0, "efficiency_of_an_ideal_solar_cell_0.5_μm_thick_by_direct_absorption_percent": 0.8}, "ground_state": {"method": "r²SCAN+rVV10", "program": "dft", "energy_above_hull_meV_per_atom": 248, "magnetic_order": "none"}, "notes_on_the_results": {"notes": ["Every transition is moved up by 0.79 eV, which makes the least direct gap 3.46 eV, as in HSE06. The band gap in HSE06 is 3.44 eV, and without phonons nothing is absorbed between the two.", "The transition across r²SCAN+rVV10's least direct gap, at a point near k = (0.22, −0.42, 0.15), is weak: its Kane energy 2|p|²/m is 0.02 eV, as a mean over polarisations. The first transition at that point whose mean Kane energy is 1 eV or more lies 1.16 eV higher.", "Some polarisation reaches 1 per μm at 3.46 eV, and at 4.14 eV all of them do, a spread of 0.67 eV. The first polarisation lies at 49° from b and the last at 36° from a, 75° apart. In between, the strongest absorption falls back to 0.83 per μm, at 3.72 eV.", "Up to 10 eV, the mean ε₂, smoothed by 0.1 eV, has 5 peaks, of which the lowest in energy and the most prominent are 3.9 at 4.4 eV, 3.3 at 5.5 eV, 3.2 at 6.2 eV and 2.2 at 7.4 eV."]}, "run_times": {"this_property": ["HSE06 single point with band energies (66 atoms, 18 k-points, bands at 8 k-points): 53 s on 32 vCPUs (Intel Xeon).", "r²SCAN+rVV10 single point with independent-particle optics (66 atoms, 32 k-points, 16-point k-mesh for the optics, 266 bands, k·p interpolation between the k-points): 73 s on 16 vCPUs (Intel Xeon).", "r²SCAN+rVV10 single point with independent-particle optics (66 atoms, 32 k-points, 1 k-point for the optics, 93 empty bands): 66 s on 16 vCPUs (Intel Xeon).", "Together these used 65 vCPU-minutes."]}}